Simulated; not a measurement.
{"formula": "MgF2", "space_group": "P4_2/mnm", "property": "the electronic and static permittivities, Born charges and optical vibrations at Γ", "method": {"name": "the dielectric response, starting from the crystal as relaxed in PBE0", "program": "our DFT code", "run_in": "PBE0", "as_run": ["Our DFT code calculated the response to a field and the vibrations at Γ by perturbation theory in PBE0, for the relaxed crystal."], "by_quantity": ["birefringence: PBE0, of the electrons alone, at long wavelengths; in size", "refractive index: PBE0, of the electrons alone, at long wavelengths"], "in_general": "Perturbation theory gives the electronic permittivity and, except in most magnets, the Born charges. Where it can't take the ground state's functional, another stands in. Harmonic vibrations give the ions' part. Against measurements, r²SCAN's electronic permittivity was typically 5% off (HSE06's 2%), at worst 31% high or 66% low, and the top frequency 3%. Across 120 crystals, r²SCAN's static permittivity was typically 4% off below 20, and 21% above. Our DFT code gives the electrons' response and force constants. A repeat uses VASP. Our own scripts take slopes where runs give only forces or Berry phases, impose symmetry and sum rules, find the modes, and apply Gonze and Lee's formulas."}, "notes": ["Our DFT code calculated the response to a field and the vibrations at Γ by perturbation theory in PBE0, for the relaxed crystal."], "structure": {"cell": {"a": 4.639, "c": 3.056}, "sites": [["Mg", "2a", 0, 0, 0], ["F", "4f", 0.3034, 0.3034, 0]], "relaxed_in": "PBE0", "starting_structure": "a measured one from the Crystallography Open Database"}, "values": {"electronic_permittivity": 1.91, "static_permittivity": 5.3, "refractive_index": 1.384, "birefringence": 0.012, "lowest_optical_vibration_at_Γ_in_cm⁻¹": 95, "highest_vibration_at_Γ_without_the_longitudinal_shift_in_cm⁻¹": 511, "highest_vibration_at_Γ_with_the_longitudinal_shift_in_cm⁻¹": 617}, "notes_on_the_results": {"notes": ["Electronic permittivity ε∞, with the ions held: 1.90 in the plane of a and b and 1.94 along c, with a mean of 1.91. Well below the gap and above the vibrations, the mean gives a refractive index of 1.384, and the birefringence is 0.012, with the higher index for a field along c.", "Born charges in e, as means over directions: Mg +2.02, F −1.01 (principal values −1.20, −1.04 and −0.79).", "Static permittivity, with the ions free and the cell held: 5.53 in the plane of a and b and 4.78 along c, with a mean of 5.28. Of the 3.37 that the ions add to the mean, 1.43 comes from the vibration at 247 cm⁻¹ (kinetic energy 70% F and 30% Mg), 0.95 from that at 393 cm⁻¹ (61% Mg and 39% F) and 0.68 from that at 444 cm⁻¹ (60% F and 40% Mg). The polar vibrations' mean frequency, weighted by what each adds and taken over inverse squares, is 311 cm⁻¹.", "Optical vibrations at Γ, without the longitudinal shift, in cm⁻¹: 95, 207, 247* (×2), 288 (×2), 303, 393*, 397, 403* (×2), 416, 444* (×2), 511. Those marked * are infrared-active. The lowest one's kinetic energy is 100% F, and the highest one's 100% F. With the field that a long polar wave brings, the highest frequency in any direction is 617 cm⁻¹, and that vibration's kinetic energy is 61% Mg and 39% F."]}, "run_times": {"this_calculation": ["Our DFT code, PBE0 DFPT Γ-point phonons with their ground state (6 atoms, 128 k-points): 50 s on 16 vCPUs (Intel Xeon).", "Our DFT code, PBE0 single point (6 atoms, 48 k-points): 4 s on 16 vCPUs (Intel Xeon).", "Our DFT code, PBE0 DFPT permittivity and Born charges with their ground state (6 atoms, 48 k-points): 21 s on 16 vCPUs (Intel Xeon).", "Together these used 20 vCPU-minutes."]}}